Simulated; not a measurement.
{"series": "HfO2 with n Mg on cation sites and n anion vacancies, in a cell of 32 formula units, as a (111) film at -2% strain", "what_changes": "the number n", "about": "These values are gathered from the members' own records, and the series may have further members that aren't given here. A pair of members is compared in the methods that have both. The methods disagree on it if two put it in opposite orders, each by more than any stated margin, and it's otherwise too close to tell if one is within that margin. Signs are counted likewise. A percentage is null where the mean size is within the margin. Agreement between methods doesn't show that they're right.", "quantities": [{"quantity": "the monoclinic (P2₁/c) phase's energy over that of the polar phase in the film's named orientation, in meV per formula unit"}, {"quantity": "the tetragonal (P4₂/nmc) phase's energy over that of the polar phase in the film's named orientation, in meV per formula unit"}, {"quantity": "the best-oriented polar phase's energy over that of the polar phase in the film's named orientation, in meV per formula unit"}, {"quantity": "the polar phase's gap, in eV", "methods_and_checks": ["DFT, from structures that the learned potential PET-MAD proposed. Each semilocal functional has its own relaxations, and any other method is a single point on those of r²SCAN+rVV10. A film is a bulk cell, strained from its own composition's stress-free polar phase. The gap counts a defect's level. The nearest checks against measurements follow. The HSE06 gap, against a film of Hf0.5Zr0.5O2: 6% too high on 1 value (mark 10%). This met our marks."]}, {"quantity": "the barrier to uniform reversal by the tetragonal structure, in meV per formula unit"}, {"quantity": "the barrier to uniform reversal across the cation planes, in meV per formula unit"}, {"quantity": "the barrier on the lowest free path found, in meV per formula unit"}, {"quantity": "the polarisation that reverses by the tetragonal structure, in μC/cm²", "methods_and_checks": ["DFT, from structures that the learned potential PET-MAD proposed. Each semilocal functional has its own relaxations, and any other method is a single point on those of r²SCAN+rVV10. A film is a bulk cell, strained from its own composition's stress-free polar phase. The nearest checks against measurements follow, for r²SCAN+rVV10. The polarisation by the tetragonal route, against spontaneous ones inferred from Y-doped HfO2 films: 12% off on 3 values (mark 20%). This met our marks. That polarisation, against √3 times the remanent one of (111) HfO2 films with Ce, Y or Zr: 2.1 times as large on 5 values (mark 20%); the changes are 46% off; 2 of 2 go the right way. This missed our marks. A remanent value counts only the part of a film that is polar and switches."], "agreement": {"margin": 0.3, "all methods": {"on_each_pair's_order": {"agree": 3, "disagree": 0}}, "r²SCAN against r²SCAN+rVV10": {"on_each_pair's_order": {"agree": 3, "disagree": 0}, "mean_difference": -1.53, "mean_absolute_difference_as_percent_of_the_mean_size": 2.9}, "PBEsol against r²SCAN+rVV10": {"on_each_pair's_order": {"agree": 3, "disagree": 0}, "mean_difference": 0.367, "mean_absolute_difference_as_percent_of_the_mean_size": 0.7}, "LDA against r²SCAN+rVV10": {"on_each_pair's_order": {"agree": 3, "disagree": 0}, "mean_difference": 1.6}}}, {"quantity": "the polarisation that reverses across the cation planes, in μC/cm²", "methods_and_checks": ["DFT, from structures that the learned potential PET-MAD proposed. Each semilocal functional has its own relaxations, and any other method is a single point on those of r²SCAN+rVV10. A film is a bulk cell, strained from its own composition's stress-free polar phase. The nearest checks against measurements follow, for r²SCAN+rVV10. The polarisation by the tetragonal route, against spontaneous ones inferred from Y-doped HfO2 films: 12% off on 3 values (mark 20%). This met our marks. That polarisation, against √3 times the remanent one of (111) HfO2 films with Ce, Y or Zr: 2.1 times as large on 5 values (mark 20%); the changes are 46% off; 2 of 2 go the right way. This missed our marks. A remanent value counts only the part of a film that is polar and switches."], "agreement": {"margin": 0.3, "all methods": {"on_each_pair's_order": {"agree": 3, "disagree": 0}}, "r²SCAN against r²SCAN+rVV10": {"on_each_pair's_order": {"agree": 3, "disagree": 0}, "mean_difference": 0.967, "mean_absolute_difference_as_percent_of_the_mean_size": 1.4}, "PBEsol against r²SCAN+rVV10": {"on_each_pair's_order": {"agree": 3, "disagree": 0}, "mean_difference": -0.267, "mean_absolute_difference_as_percent_of_the_mean_size": 0.4}, "LDA against r²SCAN+rVV10": {"on_each_pair's_order": {"agree": 3, "disagree": 0}, "mean_difference": -0.3, "mean_absolute_difference_as_percent_of_the_mean_size": 0.5}}}]}